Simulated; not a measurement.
{"formula": "ZrPd3", "space_group": "P6_3/mmc", "property": "vacancy", "of": {"defect": "Zr vacancy", "charge": 0}, "method": {"name": "r²SCAN supercell, relaxed in a fixed cell", "program": "dft", "known_error": "In 25 pure metals the vacancy's energy was 0.3 eV from the measured one on average and up to 1.1 eV off; no alloy or metallic compound was checked, and of magnetic compounds only two oxides, whose O vacancies were 0.3 and 0.9 eV too high."}, "notes": ["An element's sites are numbered in the order in which the structure lists them."], "structure": {"cell": {"a": 5.643, "c": 9.282}, "sites": [["Zr", "2a", 0, 0, 0], ["Zr", "2c", "1/3", "2/3", 0.25], ["Pd", "6g", 0.5, 0, 0], ["Pd", "6h", 0.8304, 0.6608, 0.25]], "relaxed_in": "r²SCAN", "starting_structure": "a measured one from the Crystallography Open Database"}, "values": {"formation_energy_with_its_atom_put_in_its_element_eV": null, "element_as": null, "change_of_net_moment_muB": null}, "ground_state": {"method": "r²SCAN", "program": "dft", "energy_above_hull_meV_per_atom": 0, "magnetic_order": "none"}, "notes_on_the_results": {"notes": ["Its energy isn't settled. It seems to shift the Fermi level of so small a supercell, which can make its energy far too high. In a supercell of 48 atoms that repeats every 9.3 Å, the calculation gave 3.33 eV for the vacancy on Zr2, against ω-Zr (space group P6/mmm, lower in r²SCAN than its usual form). A lone vacancy's energy in this crystal may be very different, so nothing here counts as a value. A learned potential (PET-OMat) gave DFT its first guess."]}, "run_times": {"this_property": ["The learned potential PET-OMat, relaxations of a supercell with a vacancy (47 atoms, 2 defect positions): 25 s on 16 vCPUs (AMD EPYC).", "r²SCAN relaxation in a fixed cell, 3 runs (3×3×3 k-mesh): from 17 s (47 atoms, 3 steps) to 30 s (48 atoms, 4 steps) on 16 vCPUs (AMD EPYC), summing to 70 s.", "r²SCAN single point, 7 runs: from 14 s (47 atoms, 3×3×3 k-mesh) to 76 s (47 atoms, 252 k-points) on 16 vCPUs (AMD EPYC), summing to 4.3 min.", "r²SCAN single point, 2 runs: 14 s (16 atoms, 81 k-points) and 73 s (47 atoms, 3×3×3 k-mesh) on 4 vCPUs (AMD EPYC).", "Together these used 1.7 vCPU-hours.", "Its runs, timed or not, include those on the perfect crystal, but not any shared ones behind its element's energy."]}}